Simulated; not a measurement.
{"formula": "Mg2GaVO6", "space_group": "R3", "property": "piezoelectric response", "method": {"name": "r²SCAN, from the Berry phases and stresses of strained cells, the Born charges and the vibrations at Γ, at 0 K", "program": "dft", "known_error": "In our tests of r²SCAN on three crystals like wurtzite, d₃₃ was 2 to 20% from the measured one, and a soft crystal's coefficients, or those whose electrons' and atoms' parts largely cancel, can be much further off."}, "notes": ["The coefficients are the independent ones of one domain, in Voigt's notation, with x along a and y in the plane of a and b. e is for a held strain, and d for a free crystal. Both change sign in the inverted crystal.", "The remaining notes are on the crystal's structure and ground state.", "In our tests on thirteen oxides of pentavalent V, the gap in r²SCAN was from 13% narrower than the measured one to 30% wider, and more often wider."], "caution": "Some of these results are doubtful; see the notes after them.", "values": {"largest_longitudinal_e_C_per_m2": null, "largest_longitudinal_d_pC_per_N": null, "largest_shear_d_pC_per_N": null, "size_of_hydrostatic_d_pC_per_N": null, "largest_longitudinal_g_mV_m_per_N": null, "largest_thickness_coupling_k2_percent": null, "largest_shear_thickness_coupling_k2_percent": null, "largest_clamped_film_e31f_C_per_m2": null, "largest_harvesting_figure_GPa": null, "e_C_per_m2": null, "d_pC_per_N": null}, "structure": {"cell": {"a": 5.047, "c": 13.56}, "sites": [["Mg", "3a", 0, 0, 0], ["Mg", "3a", 0, 0, 0.4943], ["Ga", "3a", 0, 0, 0.7234], ["V", "3a", 0, 0, 0.21], ["O", "9b", 0.0047, 0.3748, 0.9326], ["O", "9b", 0.0438, 0.682, 0.77]], "relaxed_in": "r²SCAN", "starting_structure": "a calculated one from the Alexandria database"}, "ground_state": {"method": "r²SCAN", "program": "dft", "energy_above_hull_meV_per_atom": 101, "magnetic_order": "none"}, "notes_on_the_results": {"notes": ["The numbers that follow are only as calculated, and are too unsure to count as results. With the atoms free, the lowest eigenvalue of the elastic constants, which counts a shear's constant twice, is 0.6 GPa. That rests on the vibration at 178 cm⁻¹, a small error in which would change it greatly, so the calculation can't tell whether the crystal is mechanically stable.", "Piezoelectric stress coefficients, with x along a and y in the plane of a and b: e₁₁ = −0.79, e₁₄ = 0.28, e₁₅ = 2.15, e₂₂ = 0.79, e₃₁ = 3.02 and e₃₃ = 5.03 C/m². Strain coefficients, for a free crystal, as calculated but too unsure to count: d₁₁ = −1135, d₁₄ = 1367, d₁₅ = 7145, d₂₂ = 1723, d₃₁ = 6.8 and d₃₃ = 27.7 pC/N.", "Elastic constants, with the atoms free and no field: C₁₁ = 259, C₁₂ = 99.7, C₁₃ = 21.2, C₃₃ = 171, C₄₄ = 25.8, C₁₄ = 41.6 and C₁₅ = 17.2 GPa.", "The longitudinal e is largest in size along c, at +5.03 C/m². Of that, +0.45 comes from the electrons with the atoms held, and +4.58 from the atoms' shifts, to which the vibration at 120 cm⁻¹ (63% Ga and 30% O, by kinetic energy) gives +3.41.", "A plate's most nearly longitudinal thickness vibration has a coupling k² of up to 54.1%, with the plate's normal along (x, y, z) = (0.10, 0.71, 0.70). Along it, the static permittivity with the cell held is 21.7, and the stiffness against stretching is 99 GPa. A shear thickness vibration's k² is up to 98.3%, with the normal along (x, y, z) = (0.63, 0.78, 0.00). Its motion is along (x, y, z) = (−0.43, 0.30, 0.85), with an e of 2.37 C/m² in size and a stiffness at zero field of 0.7 GPa. The static permittivity along that normal is 16.0.", "A clamped film's transverse coefficient e₃₁,f is too unsure to count as a result, since a small error in the forces would change it by more than a quarter.", "The strain coefficients d are too unsure to count one by one, since together they would change by more than a quarter with C₁₁, C₂₂, … C₆₆ each 1 GPa stiffer and the vibrations stiffer by their likely error. Most of that change comes from the elastic constants. So stiffened, the largest longitudinal d would be 459 pC/N and the largest shear coefficient would be 932 pC/N. A plate's largest voltage coefficient g is less sensitive, and is 337 mV m/N in size, with the field along (x, y, z) = (0.09, 0.48, 0.87). The hydrostatic coefficient, which is the polarisation that an equal pressure on all sides gives, is less sensitive, and is 41.3 pC/N in size. For a field along the polar axis, in whichever sense gives the larger result, the least of the three principal strain coefficients is 6.8 pC/N, so the crystal swells in every direction.", "Those oversensitive figures came out as follows: e₃₁,f 35.56 C/m², e₃₁,f²/ε 232.0 GPa, the largest longitudinal d 4040.8 pC/N and the largest shear coefficient 8258.8 pC/N."]}, "run_times": {"this_property": ["r²SCAN DFPT Γ-point phonons, permittivity and Born charges with their ground state (10 atoms, 162 k-points, further k-points of its own for the field's response): 33 s on 16 vCPUs (Intel Xeon).", "r²SCAN single point with Berry-phase polarisation, 5 runs (10 atoms, 5×5×5 k-mesh): 15 to 30 s each on 4 vCPUs (Intel Xeon), summing to 2.1 min.", "Together these used 17 vCPU-minutes."]}}